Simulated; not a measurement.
{"formula": "Ir(SO4)2", "space_group": "C2/m", "property": "relaxed structure and formation energy", "method": {"name": "r²SCAN+rVV10", "program": "Our DFT code, and our DFT code for spin–orbit coupling, in r²SCAN's locally collinear form", "known_error": "On crystals of molecules or chains in our tests, it missed measured formation enthalpies by 0.07 eV per atom and volumes by 3% on average. Its competing phases and elements may have used any of our builds. Put on one zero, their energies agreed within 0.13 meV per atom in nine of ten, but about one magnetic run in fifty ended in another state."}, "notes": ["The values with spin–orbit coupling rest on a further run, with no atom moved and the spins started along c. All the others leave it out. In our tests on six compounds, our DFT code and VASP differed by 0.01 eV per atom on average in the coupling's effect on the formation energy.", "The hull is built from a list of measured and predicted phases of these elements, in the same method. Most of those were relaxed by a learned potential and then loosely by DFT, which in a few left the potential's cell as it was.", "In our tests the cohesive energies of 22 transition metals missed by 0.4 eV per atom on average, and a compound carries its elements' errors in proportion.", "A label such as O1 counts that element's sites, in the structure's order.", "The formation energy is relative to fcc Ir, orthorhombic S₈ and O₂ molecules.", "Our list of phases has no other structure of this formula, so none was compared.", "Its gap is called direct or indirect in the zone of the magnetic cell, which is twice as large as the crystal's primitive cell and folds its bands.", "Its two gaps alone don't show whether spin–orbit coupling has inverted the bands.", "Without a U, the gap in r²SCAN+rVV10 of a compound with moments on an open d shell can be several times too narrow.", "The magnetic orders were compared without spin–orbit coupling, which is strong on Ir, and can change which is lowest.", "r²SCAN+rVV10 can choose the wrong magnetic order, or give one to a crystal that really has none."], "caution": "Some of these results are doubtful; see the notes after them.", "structure": {"cell": {"a": 9.508, "b": 6.606, "c": 4.564, "beta": 100.96}, "sites": [["Ir", "2a", 0, 0, 0], ["S", "4i", 0.1981, 0, 0.6572], ["O", "4i", 0.1717, 0, 0.3186], ["O", "4i", 0.3482, 0, 0.76], ["O", "8j", 0.1161, 0.175, 0.7658]], "relaxed_in": "r²SCAN+rVV10", "before_relaxation": {"source": "a calculated one from the Alexandria database", "space_group": "C2/m", "cell": {"a": 10.23, "b": 7.346, "c": 4.655, "beta": 100.11}, "sites": [["Ir", "2a", 0, 0, 0], ["S", "4i", 0.1855, 0, 0.6533], ["O", "4i", 0.1576, 0, 0.3217], ["O", "4i", 0.3256, 0, 0.7463], ["O", "8j", 0.11, 0.1591, 0.7693]]}}, "values": {"formation_energy_eV_per_atom": -1.096, "energy_above_hull_meV_per_atom": 20, "cohesive_energy_eV_per_atom": 4.42, "band_gap_eV": 0.24, "gap_is_direct": true, "least_direct_gap_eV": 0.24, "density_g_per_cm3": 4.54, "volume_Å3_per_atom": 12.79, "magnetic_order": "antiferromagnetic", "kind_of_order_is_decided_in_this_method": true, "net_moment_μB_per_formula_unit": 0.0, "formation_energy_with_spin_orbit_eV_per_atom": -1.109, "band_gap_with_spin_orbit_eV": 0.49, "dimensions_of_bonding": 1, "is_polar": false, "nearest_neighbours_Å": {"S–O": 1.41, "Ir–O": 1.97}, "neighbours": {"Ir": "6 O (2 at 1.97 and 4 at 2.04 Å) [IrO₆ octahedron, angles 69 to 111°]", "S": "4 O (1 at 1.41, 1 at 1.52 and 2 at 1.53 Å)", "O1": "1 S at 1.52 Å and 1 Ir at 1.97 Å (S–O–Ir 135°)", "O2": "1 S at 1.41 Å", "O3": "1 S at 1.53 Å and 1 Ir at 2.04 Å (S–O–Ir 96°)"}, "lowest_mixture_of_other_formulas": [{"formula": "SO3", "space_group": "P2_1/c", "share_of_atoms": 0.727, "formation_energy_eV_per_atom": -1.164, "structure_is_from": "the Materials Project"}, {"formula": "IrO2", "space_group": "P4_2/mnm", "share_of_atoms": 0.273, "formation_energy_eV_per_atom": -0.987, "structure_is_from": "the Materials Project"}], "energy_above_that_mixture_meV_per_atom": 20}, "notes_on_the_results": {"notes": ["DFT reaches this structure both by itself and after a learned potential has taken the relaxation's first steps. Its relaxation looked for no distortion of lower symmetry, except any that an order of spins or orbitals brings. A separate calculation of its harmonic phonons, in the same method, gave an imaginary mode. That may mean that the crystal would distort at 0 K, but in a metal or a magnet it can also be only an error of that calculation. These values are for the structure as given.", "Through its 6 O, Ir shares edges with 2 S, and corners with 2 S. Through its 4 O, S shares an edge with 1 Ir, and a corner with 1 Ir.", "The strongest bonds, judged by their lengths, form chains, and the shortest contact between those is O–O at 3.02 Å.", "Spin–orbit coupling takes its largest spin moment from 0.45 to 0.30 μB.", "The two runs' gaps are 0.49 eV with the coupling and 0.25 eV without it. The gap with the coupling is given as it stands, so its difference from the ground state's own gap includes the change of PAW data. The spins' common axis was held where it started, and another may be lower in energy.", "With spin–orbit coupling, Ir's spin density can point many ways within each atom, and r²SCAN has no unique form for that. The run with it takes the locally collinear form, which follows the spin's direction at each point. The gap and Ir's spin can depend strongly on that choice, and on the code. The projected form, which is our DFT code's default and takes only the spin along one axis, tends to give narrower gaps, and the multicollinear form wider ones. None is known to be the most accurate. We haven't tested this form's energies or densities of states against another code."]}, "run_times": {"relaxation_and_ground_state": ["The learned potential PET-MAD, first guess at the structure, which DFT may not use (11 atoms): 14 s on 4 vCPUs (AMD EPYC).", "Our DFT code, r²SCAN+rVV10 single point, 3 runs (11 atoms): from 8 s to 14 s (both of those: 60 k-points, spin-polarised) on 4 vCPUs (AMD EPYC), summing to 33 s.", "Our DFT code, r²SCAN+rVV10 single point, 16 runs (spin-polarised): from 5 s (11 atoms, 147 k-points, light settings) to 15 s (22 atoms, 126 k-points, light settings) on 16 vCPUs (AMD EPYC), summing to 2.3 min.", "Our DFT code, r²SCAN+rVV10 relaxation, 9 runs (spin-polarised): from 7 s (11 atoms, 64 k-points, 2 steps) to 28 s (11 atoms, 720 k-points, 6 steps) on 16 vCPUs (AMD EPYC), summing to 2.7 min.", "Our DFT code, r²SCAN+rVV10 single point with band energies, 2 runs (22 atoms, 144 k-points, spin-polarised): 16 s (bands at 5 k-points) and 26 s (bands at 114 k-points) on 16 vCPUs (AMD EPYC).", "Our DFT code, r²SCAN+rVV10 single point with band energies (22 atoms, 45 k-points, bands at 9 k-points, spin-polarised): 62 s on 16 vCPUs (Intel Xeon).", "Our DFT code, r²SCAN+rVV10+SOC single point with band energies (22 atoms, 45 k-points, bands at 9 k-points, with a search for the band edges over many further k-points): 4.7 min on 16 vCPUs (Intel Xeon).", "Together these used 3.1 vCPU-hours."]}}